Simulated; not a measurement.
{"material": "amorphous Si₆₇Al₃₃ oxide", "nominal_atomic_percent": {"Al": 11.64, "O": 64.73, "Si": 23.63}, "how_its_cells_were_made": "The learned potential PET-MAD-S 1.6 cooled 6 melts of about 102 atoms (starting temperature 3900 to 4500 K) at 87 to 98 K/ps, with its pressure corrected to DFT's, to 45% of their starting temperature, and then to 300 K in a few ps. VASP, in r²SCAN+rVV10 without spin, then relaxed each glass's atoms and volume at 0 K. Springs kept the hot anions from pairing. So fast a quench leaves more disorder than a real glass has, and the composition may really crystallise or unmix.", "cell": "Number 5 of 6. One cell's values scatter about the glass's.", "atoms_in_the_cell": {"Al": 12, "O": 66, "Si": 24}, "structure": {"method": "A learned potential's quench, last relaxed in r²SCAN+rVV10 by our DFT code.", "cubic_cell_side_angstrom": 11.412, "positions_angstrom": {"Al": [[2.73, 11.11, 0.82], [7.21, 11.26, 8.98], [7.56, 8.89, 2.17], [6.48, 7.21, 3.99], [4.38, 11.39, 10.18], [5.24, 1.73, 3.8], [1.44, 3.84, 2.42], [0.07, 3.09, 11.31], [6.65, 4.51, 7.21], [5.42, 1.49, 7.79], [2.05, 4.52, 9.23], [0.96, 1.31, 2.65]], "O": [[8.26, 7.07, 9.44], [1.1, 4.94, 5.28], [6.31, 5.57, 8.72], [4.23, 7.94, 0.7], [7.81, 4.49, 1.85], [8.25, 10.66, 5.44], [3.73, 1.79, 4.64], [6.98, 11.33, 0.26], [8.65, 1.73, 6.19], [5.51, 1.15, 2.22], [4.01, 5.27, 4.27], [10.14, 8.85, 5.06], [1.98, 6.82, 0.48], [5.06, 5.5, 6.73], [5.73, 3.54, 3.32], [8.56, 8.26, 0.92], [0.59, 5.24, 1.94], [0.93, 4.7, 10.76], [2.31, 2.8, 9.17], [7.01, 5.6, 4.16], [7.8, 2.35, 0.39], [7.64, 9.59, 8.93], [9.57, 8.34, 7.59], [5.95, 3.04, 7.48], [4.88, 5.5, 1.71], [0.89, 2.79, 3.8], [5.68, 0.84, 9.43], [7.76, 8.41, 4.02], [9.47, 0.35, 0.84], [0.24, 1.74, 10.26], [0.27, 7.23, 6.39], [8.36, 3.35, 4.16], [3.66, 5.27, 9.19], [2.81, 6.64, 6.19], [1.24, 5.28, 7.9], [5.12, 7.51, 4.99], [6.76, 0.33, 7.29], [4.5, 10.97, 0.49], [0.21, 9.85, 6.95], [2.69, 9.43, 7.53], [4.62, 7.61, 8.16], [3.15, 3.7, 2.4], [4.54, 9.93, 9.32], [9.98, 3.78, 0.36], [3.85, 1.15, 7.23], [10.79, 6.93, 0.25], [1.41, 0.28, 8.37], [8.23, 4.4, 6.58], [6.46, 1.14, 4.84], [8.47, 0.74, 9.76], [7.86, 4.71, 10.64], [9.94, 8.91, 10.16], [2.72, 0.58, 10.56], [8.98, 10.11, 2.91], [2.36, 0.47, 2.26], [2.72, 8.09, 9.83], [2.05, 11.39, 5.83], [1.74, 2.53, 6.23], [10.82, 9.51, 1.17], [11.06, 0.24, 2.9], [6.36, 7.47, 2.22], [10.56, 3.33, 5.74], [6.27, 10.02, 2.33], [0.86, 2.56, 1.36], [6.16, 6.66, 11.08], [2.15, 9.52, 0.53]], "Si": [[2.91, 1.38, 5.95], [10.78, 8.55, 6.54], [0.65, 5.94, 0.5], [7.53, 0.63, 5.87], [3.62, 8.8, 8.69], [8.41, 3.83, 0.47], [7.23, 6.05, 10.06], [8.25, 0.87, 11.33], [8.83, 8.55, 9.02], [8.84, 9.55, 4.47], [10.04, 8.38, 0.28], [4.4, 4.52, 2.9], [2.75, 8.15, 0.04], [1.62, 10.6, 7.18], [1.32, 6.02, 6.49], [0.71, 3.36, 5.33], [5.38, 6.89, 1.06], [5.83, 11.24, 1.42], [7.31, 4.25, 3.36], [8.95, 3.24, 5.7], [10.16, 10.79, 1.92], [4.72, 6.03, 8.32], [4.21, 6.3, 5.49], [1.63, 1.39, 9.53]]}}, "density": {"method": "The volume that VASP's r²SCAN+rVV10 gave after the learned potential's quench.", "known_error": "It was 4% from the measured density (root mean square) in 45 oxide glasses and dense films.", "g_per_cm3": 2.29}, "thermal_conductivity": {"method": "Calculated by the harmonic theory of Allen and Feldman, in r²SCAN+rVV10 without spin, by our plane-wave PAW DFT code. That relaxed the cell's atoms again at its volume, to 0.003 eV/Å, and found its force constants by perturbation theory, at 500 eV and Γ. They were interpolated to 4×4×4 wavevectors, with the long-ranged forces of the Born charges. A mode's diffusivity sums its couplings to the others by the heat flux, and we gave that sum's delta function a Gaussian's standard deviation of 1.4 meV, which is four spacings of the lower half of the modes. The modes have Bose–Einstein statistics, and the structure is frozen at every temperature. Anharmonicity, the long free paths of sound waves, any electrons' heat and a film's interfaces are left out.", "known_error": "It usually reads low, and it failed its check on films. For about 55 bulk oxide glasses at room temperature, it gave a median 0.8 of the measured value, and 0.65 to 1.1 for eight in ten. About a quarter of those were measured as diffusivities, which we multiplied by our own heat capacities. For 19 oxide and nitride films the median was 0.8 too, but that range was 0.5 to 1.6, and it predicted the changes between one laboratory's films no better than assuming none. In–Zn and In–Ga–Zn oxides read 0.45 to 0.75, and no oxide of Hf or Zr could be checked. Other temperatures are nearly unchecked, and the cold values can be much lower still, as Si₃N₄'s was at 100 K.", "at_300_k_w_per_m_k": 1.03, "along_x_y_and_z_at_300_k_w_per_m_k": [1.04, 1.13, 0.913], "by_temperature_w_per_m_k": {"100 K": 0.5, "150 K": 0.705, "200 K": 0.848, "250 K": 0.951, "300 K": 1.03, "400 K": 1.13, "500 K": 1.2, "600 K": 1.24}}, "dielectric_response": {"method": "Perturbation theory in r²SCAN+rVV10 by our DFT code, on a shifted 2×2×2 mesh, with the ions' part from the harmonic modes at Γ. One soft mode can dominate that part in a cell.", "known_error": "These weren't themselves checked against measurements. In 356 oxide cells both constants were a median 2% above those of a method in VASP, whose static constant erred by about 25% against measured oxides. That one was 1.6 to 1.8 times too high for five of nine films with much La or Zr, and only 0.4 to 0.6 of the four highest measured constants, those of Nb₂O₅, SrTa₂O₆, LaLuO₃ and a bismuth borate.", "electronic_dielectric_constant": 2.22, "static_dielectric_constant": 4.36, "mean_born_charges_e": {"Al": 2.62, "O": -1.65, "Si": 3.23}}, "run_times": ["r²SCAN+rVV10 relaxation, perturbation theory with a field and Allen–Feldman sums in our DFT code (102 atoms): 415 s on 16 vCPUs (AMD EPYC)."]}